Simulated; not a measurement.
{"formula": "La3AlS6", "space_group": "Cmc2_1", "property": "a calculation that gave no result", "of": {"calculation": "a core-hole calculation", "settings": {"element": "La", "functional": "hse06"}}, "method": {"name": "a core-hole calculation in HSE06, for the crystal as relaxed in r²SCAN+rVV10", "program": "dft"}, "notes": ["The remaining notes are on the crystal's structure and ground state.", "The gap in r²SCAN+rVV10 is typically 20 to 30% too narrow, by our tests."], "structure": {"cell": {"a": 11.137, "b": 13.865, "c": 6.699}, "sites": [["La", "4a", 0, 0.1043, 0], ["La", "8b", 0.1857, 0.3983, 0.07], ["Al", "4a", 0, 0.3037, 0.6166], ["S", "4a", 0, 0.2841, 0.2827], ["S", "4a", 0, 0.4567, 0.744], ["S", "8b", 0.1596, 0.2391, 0.7747], ["S", "8b", 0.1606, 0.0219, 0.2862]], "relaxed_in": "r²SCAN+rVV10", "starting_structure": "a calculated one from the Open Quantum Materials Database"}, "ground_state": {"method": "r²SCAN+rVV10", "program": "dft", "energy_above_hull_meV_per_atom": 18, "magnetic_order": "none"}, "notes_on_the_results": {"notes": ["The DFT code gave no binding energy, since with the hole the supercell's moments or occupations changed by more than it allows for a hole."]}, "run_times": {"this_calculation": ["HSE06 single point (20 atoms, 8 k-points): 39 s on 16 vCPUs (Intel Xeon).", "r²SCAN DFPT permittivity and Born charges with their ground state (20 atoms, 48 k-points, further k-points of its own for the field's response): 38 s on 16 vCPUs (Intel Xeon).", "pydefect, image-charge correction: 1 s on 4 vCPUs (AMD EPYC).", "HSE06 ΔSCF core-level binding energy from a ground state and a spin-polarised core-hole run, with its final state rejected (40 atoms, 4 k-points): 59 min on 16 vCPUs (AMD EPYC).", "Together these used 16 vCPU-hours."]}}